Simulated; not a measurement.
{"material": "amorphous Zr₆₂Nb₂₂P₁₀Si₆", "family": "amorphous metals", "design": {"base": "Zr", "second": "P", "second_percent": 10, "third": "Si", "third_percent": 6, "fourth": "Nb", "fourth_percent": 22}, "nominal_atomic_percent": {"Nb": 22.0, "P": 10.0, "Si": 6.0, "Zr": 62.0}, "method": "The learned potential PET-MAD-S 1.6 cooled 6 melts of about 100 atoms (starting temperature 2400 to 2800 K) at 26 to 31 K/ps, with its pressure corrected to DFT's, to 45% of their starting temperature, and then to 300 K in a few ps. r²SCAN then relaxed each glass's atoms and volume at 0 K. So fast a quench leaves more disorder than a real glass has, and the composition may really crystallise or unmix. VASP then calculated the cells in r²SCAN at one k-point, without spin. A cell counts as relaxed if no force is over 0.15 eV/Å. A learned potential proposes how the ions follow a strain, and directions in which it slides are pinned. That can leave one cell's modulus a fifth too high. The moduli are Voigt's averages, an upper bound. Neighbours are counted within the mean of their solid-angle shells (but within 0.4 Å of the sum of their covalent radii for a pair of B or P with B, Si, P or Ge), and their means are over the atoms. The mean bond length averages each kind of bond's median. In the list of neighbours alone, the pairs of Zr with any metal are instead counted up to the first minimum in each pair's radial distribution function, pooled over our metallic glasses: 4.14 Å for Nb–Zr and 4.18 Å for Zr–Zr. Those minima are broad, and cutoffs that were 0.1 Å shorter would lower the count around Zr by 2%. The longest of those pairs needn't touch. The solid-angle shells leave out a large atom's furthest neighbours, so the mean coordination number is under this list's average of 13.2, and the mean bond length is shorter than it would be over this list's pairs. Counts up to those minima weren't in the check against measurements. The formation energy is from the elements' crystals and molecules, whose runs had their own cutoff and k-meshes, with no correction.", "check_against_measurements": {"summary": "Against measurements on amorphous metals, this method's mean error, and its root-mean-square error in a change, were: density 3% high and 9% (31 cases); Young's modulus 9% low and 17% (58 cases, and 2 with no value). Over amorphous materials of all sorts, they were 1% high and 2% for 50 bond lengths, and 1% high and 13% for 53 coordination numbers. No formation energy or thermal conductivity was compared. Magnetisations were compared almost only for alloys rich in Fe, Co and Ni. The spins start parallel, so a dilute alloy can keep a moment here and really be no ferromagnet, as Co₄₅Y₅₅ did, with 0.12 T.", "properties": {"density": {"bar": "missed, with an error in a change of 9%, against a bar of 5.5% and 80% for predicting no change", "least_change_taken_as_resolved": "10%"}, "Young's modulus": {"bar": "missed, with an error in a change of 17% (20% among films), against a bar of 11% and 81% for predicting no change", "least_change_taken_as_resolved": "22%"}}}, "caution": "Some of these results are doubtful; see the notes after them.", "density_g_per_cm3": {"mean": 6.633, "standard_error": 0.01, "cells": 6}, "youngs_modulus_gpa": null, "mean_coordination": {"mean": 12.08, "standard_error": 0.045, "cells": 6}, "mean_bond_length_angstrom": {"mean": 3.084, "standard_error": 0.002, "cells": 6}, "formation_energy_ev_per_atom": {"mean": -0.307, "standard_error": 0.004, "cells": 6}, "reuss_lower_bound_on_youngs_modulus_gpa": null, "neighbours": {"Nb": {"Nb": {"number": 2.409, "median_distance_angstrom": 2.921}, "P": {"number": 0.72, "median_distance_angstrom": 2.649}, "Si": {"number": 0.538, "median_distance_angstrom": 2.705}, "Zr": {"number": 9.076, "median_distance_angstrom": 3.15}}, "P": {"Nb": {"number": 1.583, "median_distance_angstrom": 2.649}, "Zr": {"number": 7.15, "median_distance_angstrom": 2.747}}, "Si": {"Nb": {"number": 1.972, "median_distance_angstrom": 2.705}, "Si": {"number": 0.111, "median_distance_angstrom": 3.119}, "Zr": {"number": 7.333, "median_distance_angstrom": 2.816}}, "Zr": {"Nb": {"number": 3.22, "median_distance_angstrom": 3.15}, "P": {"number": 1.153, "median_distance_angstrom": 2.747}, "Si": {"number": 0.71, "median_distance_angstrom": 2.816}, "Zr": {"number": 9.312, "median_distance_angstrom": 3.31}}}, "notes_on_the_results": {"why_null": "Values of youngs_modulus_gpa and reuss_lower_bound_on_youngs_modulus_gpa that aren't known to be sound are left out.", "remarks": ["For Si–Si, over half of the pairs counted lie more than 0.4 Å beyond the sum of their covalent radii, so the figures may take in near contacts as well as bonds."]}, "run_times": ["melt and quench on the learned potential PET-MAD-S 1.6 (with VASP's single points, to correct its pressure), 6 runs (100 atoms): 4,875 to 8,684 s each on 4 vCPUs (AMD EPYC, Intel Xeon).", "r²SCAN relaxation in VASP, 6 runs (100 atoms): 2,901 to 3,463 s each on 16 vCPUs (AMD EPYC).", "r²SCAN elastic constants in VASP, 6 runs (100 atoms): 1,928 to 2,820 s each on 16 vCPUs (AMD EPYC, Intel Xeon)."]}